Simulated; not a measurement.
{"formula": "HfSeS", "space_group": "P3m1", "property": "band gap", "method": {"name": "HSE06, without phonons or spin–orbit coupling, but for the values that name the coupling", "program": "dft", "known_error": "In our tests on 150 semiconductors to which it gave 1 to 4 eV, HSE06 missed the measured gap by 0.3 eV on average, and was up to about 1 eV too narrow in ionic ones."}, "notes": ["The change that spin–orbit coupling makes to the gap is from HSE06 made self-consistent with it.", "In our tests on 16 gaps under 4 eV, HSE06 with the coupling was 0.2 eV narrower than measured on average, and it can be 1 eV narrower in an ionic crystal."], "structure": {"cell": {"a": 3.69, "c": 6.051}, "sites": [["Hf", "1a", 0, 0, 0], ["Se", "1b", "1/3", "2/3", 0.2655], ["S", "1c", "2/3", "1/3", 0.7708]], "relaxed_in": "r²SCAN+rVV10", "starting_structure": "a calculated one from the Materials Project"}, "values": {"band_gap_eV": 1.43, "gap_type": "indirect", "valence_top_at": "Γ", "conduction_bottom_at": "L", "least_direct_gap_eV": 2.45, "least_direct_gap_at": "Γ", "band_gap_with_spin_orbit_eV": 1.28, "least_direct_gap_with_spin_orbit_eV": 2.25}, "ground_state": {"method": "r²SCAN+rVV10", "program": "dft", "energy_above_hull_meV_per_atom": 2, "band_gap_eV": 1.0, "band_gap_with_spin_orbit_eV": 0.88, "magnetic_order": "none"}, "run_times": {"this_property": ["HSE06 single point with band energies, 2 runs (3 atoms): 10 s (243 k-points, bands at 4 k-points) and 10 s (75 k-points, bands at 1 k-point) on 16 vCPUs (AMD EPYC).", "HSE06+SOC single point with band energies (3 atoms, 75 k-points, bands at 1 k-point): 33 s on 16 vCPUs (AMD EPYC).", "Together these used 14 vCPU-minutes."]}}